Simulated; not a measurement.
{"material": "amorphous Si₅₅La₂₅Ti₂₀ oxide", "nominal_atomic_percent": {"La": 8.7, "O": 65.22, "Si": 19.13, "Ti": 6.96}, "how_its_cells_were_made": "The learned potential PET-MAD-S 1.6 cooled 6 melts of about 100 atoms (starting temperature 3600 to 4200 K) at 79 to 93 K/ps, with its pressure corrected to DFT's, to 45% of their starting temperature, and then to 300 K in a few ps. VASP, in r²SCAN+rVV10 without spin, then relaxed each glass's atoms and volume at 0 K. Springs kept the hot anions from pairing. So fast a quench leaves more disorder than a real glass has, and the composition may really crystallise or unmix.", "cell": "Number 6 of 6. One cell's values scatter about the glass's.", "atoms_in_the_cell": {"La": 8, "O": 66, "Si": 20, "Ti": 7}, "structure": {"method": "A learned potential's quench, last relaxed in r²SCAN+rVV10 by our DFT code.", "cubic_cell_side_angstrom": 11.284, "positions_angstrom": {"La": [[3.29, 3.39, 1.7], [3.22, 6.77, 9.89], [10.11, 7.84, 8.12], [11.05, 3.98, 9.66], [3.24, 8.25, 5.96], [10.66, 0.62, 7.9], [10.58, 1.82, 1.59], [8.5, 9.96, 1.94]], "O": [[2.93, 1.79, 6.75], [5.38, 8.54, 5.26], [7.12, 2.65, 10.49], [10.6, 8.71, 0.38], [9.75, 5.99, 5.35], [0.36, 9.39, 5.24], [0.78, 3.74, 1.08], [3.18, 10.17, 1.57], [10.41, 5.4, 7.82], [7.47, 5.18, 10.99], [3.5, 5.64, 5.0], [8.49, 6.92, 9.25], [6.46, 5.6, 4.49], [6.9, 3.38, 1.65], [1.92, 7.95, 0.58], [5.7, 9.58, 9.41], [3.95, 4.73, 11.14], [8.54, 5.77, 2.87], [8.78, 0.69, 6.15], [3.18, 2.3, 10.64], [4.66, 0.41, 8.29], [0.6, 4.49, 5.84], [9.11, 9.52, 6.83], [0.58, 7.14, 9.82], [7.51, 10.23, 4.67], [9.27, 2.12, 8.97], [2.05, 5.45, 2.53], [0.33, 1.77, 10.42], [4.56, 3.62, 8.81], [0.49, 2.69, 7.68], [1.07, 10.57, 11.15], [7.45, 0.7, 2.16], [4.89, 8.44, 0.38], [3.24, 7.32, 7.89], [6.64, 10.5, 7.05], [7.61, 7.87, 3.89], [1.23, 6.99, 4.86], [9.35, 3.47, 0.4], [6.87, 2.52, 7.9], [10.35, 7.66, 3.46], [10.8, 11.11, 3.12], [10.99, 5.05, 3.24], [5.93, 9.33, 2.75], [2.1, 4.5, 9.42], [0.42, 1.08, 5.62], [1.3, 8.87, 2.95], [11.23, 6.24, 0.93], [3.69, 7.87, 2.57], [9.68, 2.34, 3.67], [4.51, 1.15, 2.32], [9.33, 3.56, 6.17], [2.05, 0.42, 8.81], [5.99, 7.09, 9.93], [7.44, 8.95, 0.17], [6.95, 2.28, 4.4], [5.33, 3.89, 6.41], [2.43, 0.08, 3.77], [2.04, 1.25, 1.43], [2.89, 10.39, 6.69], [4.86, 3.56, 3.37], [10.53, 9.98, 9.31], [6.07, 6.75, 2.12], [6.7, 5.09, 8.41], [9.78, 11.15, 0.38], [7.23, 0.37, 9.27], [2.13, 3.32, 4.34]], "Si": [[7.69, 1.93, 9.17], [7.12, 6.42, 3.31], [5.18, 8.11, 1.94], [0.39, 7.53, 0.07], [2.5, 8.75, 1.89], [6.04, 10.88, 8.5], [7.22, 6.03, 9.63], [0.44, 8.18, 4.16], [6.5, 9.01, 4.29], [7.75, 3.69, 0.29], [3.17, 0.39, 7.59], [10.81, 10.18, 10.89], [9.85, 6.12, 3.74], [3.09, 0.34, 2.31], [0.6, 5.11, 1.86], [3.43, 3.73, 9.94], [6.17, 8.58, 10.59], [5.87, 3.79, 7.91], [8.04, 10.52, 6.22], [10.34, 4.8, 6.34]], "Ti": [[5.0, 4.57, 4.8], [1.85, 5.1, 4.45], [0.72, 11.04, 4.37], [1.83, 0.92, 10.6], [1.41, 2.58, 6.13], [6.34, 1.96, 2.71], [8.65, 2.26, 5.05]]}}, "density": {"method": "The volume that VASP's r²SCAN+rVV10 gave after the learned potential's quench.", "known_error": "It was 4% from the measured density (root mean square) in 45 oxide glasses and dense films.", "g_per_cm3": 3.54}, "thermal_conductivity": {"method": "Calculated by the harmonic theory of Allen and Feldman, in r²SCAN+rVV10 without spin, by our plane-wave PAW DFT code. That relaxed the cell's atoms again at its volume, to 0.003 eV/Å, and found its force constants by perturbation theory, at 500 eV and Γ. They were interpolated to 4×4×4 wavevectors, with the long-ranged forces of the Born charges. A mode's diffusivity sums its couplings to the others by the heat flux, and we gave that sum's delta function a Gaussian's standard deviation of 1.3 meV, which is four spacings of the lower half of the modes. The modes have Bose–Einstein statistics, and the structure is frozen at every temperature. Anharmonicity, the long free paths of sound waves, any electrons' heat and a film's interfaces are left out.", "known_error": "It usually reads low, and it failed its check on films. For about 55 bulk oxide glasses at room temperature, it gave a median 0.8 of the measured value, and 0.65 to 1.1 for eight in ten. About a quarter of those were measured as diffusivities, which we multiplied by our own heat capacities. For 19 oxide and nitride films the median was 0.8 too, but that range was 0.5 to 1.6, and it predicted the changes between one laboratory's films no better than assuming none. In–Zn and In–Ga–Zn oxides read 0.45 to 0.75, and no oxide of Hf or Zr could be checked. Other temperatures are nearly unchecked, and the cold values can be much lower still, as Si₃N₄'s was at 100 K.", "at_300_k_w_per_m_k": 0.718, "along_x_y_and_z_at_300_k_w_per_m_k": [0.673, 0.781, 0.701], "by_temperature_w_per_m_k": {"100 K": 0.401, "150 K": 0.526, "200 K": 0.611, "250 K": 0.672, "300 K": 0.718, "400 K": 0.782, "500 K": 0.821, "600 K": 0.848}}, "dielectric_response": {"method": "Perturbation theory in r²SCAN+rVV10 by our DFT code, on a shifted 2×2×2 mesh, with the ions' part from the harmonic modes at Γ. One soft mode can dominate that part in a cell.", "known_error": "These weren't themselves checked against measurements. In 356 oxide cells both constants were a median 2% above those of a method in VASP, whose static constant erred by about 25% against measured oxides. That one was 1.6 to 1.8 times too high for five of nine films with much La or Zr, and only 0.4 to 0.6 of the four highest measured constants, those of Nb₂O₅, SrTa₂O₆, LaLuO₃ and a bismuth borate.", "electronic_dielectric_constant": 3.03, "static_dielectric_constant": 9.73, "mean_born_charges_e": {"La": 4.05, "O": -1.95, "Si": 3.41, "Ti": 4.01}}, "run_times": ["r²SCAN+rVV10 relaxation, perturbation theory with a field and Allen–Feldman sums in our DFT code (101 atoms): 557 s on 16 vCPUs (AMD EPYC)."]}